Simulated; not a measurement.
{"title": "Later ligand exchange, on hydroxylated monoclinic HfO₂(001), with 7.6 bridging OH per nm²: first ZrCp(NMe₂)₃ binds at O–H and loses NMe₂ as HNMe₂; and in this step the grafted group loses NMe₂ as HNMe₂ to another O–H", "sort": "later ligand exchange", "process": "Steps of this sort occur in a precursor's half-cycle of atomic layer deposition. These molecules and this surface are one of many combinations that were calculated for comparison, and need not be a working process.", "equation": "O–H* + O–Zr(C₅H₅)(NMe₂)₂* → (O)₂Zr(C₅H₅)(NMe₂)* + HNMe₂", "notation": "A star marks what is bound to the surface. The atoms before a grafted atom count the surface's hydrogens that its ligands have taken, and it may be bonded to more. Cp is cyclopentadienyl and NMe₂ is dimethylamido.", "surface": "hydroxylated monoclinic HfO₂(001), with 7.6 bridging OH per nm², carrying the product of O–H* + ZrCp(NMe₂)₃ → O–Zr(C₅H₅)(NMe₂)₂* + HNMe₂. Its Zr atom is bonded to two O and one OH of the face's own", "molecules": ["ZrCp(NMe₂)₃, (cyclopentadienyl)tris(dimethylamido)zirconium", "HNMe₂, dimethylamine"], "series": [{"series": "on several surfaces: first ZrCp(NMe₂)₃ binds at X–H and loses NMe₂ as HNMe₂; and in this step the grafted group loses NMe₂ as HNMe₂ to another X–H", "what_changes": "the surface", "here": "hydroxylated monoclinic HfO₂(001), with 7.6 bridging OH per nm²"}, {"series": "on hydroxylated monoclinic HfO₂(001), with 7.6 bridging OH per nm²: first a precursor of Zr binds at O–H and loses NMe₂ as HNMe₂; and in this step the grafted group loses NMe₂ as HNMe₂ to another O–H", "what_changes": "the rest of the precursor", "here": "ZrCp(NMe₂)₃"}, {"series": "on hydroxylated monoclinic HfO₂(001), with 7.6 bridging OH per nm²: ZrCp(NMe₂)₃ loses one NMe₂ after another, the first as it arrives from the gas", "what_changes": "the number of ligands already lost", "here": 1}], "method": {"slab": "The slab was cut from the bulk crystal, with 4 trilayers, of which the lowest is held. Water was split on it, at places that were sought with the learned potential PET-MAD and ranked in r²SCAN+rVV10. Its back has the same ending, which is held too. The cell has r²SCAN+rVV10's own lattice constants. For this record DFT relaxed all but the 36 held atoms of the slab's 148 (Hf₃₂ZrC₉H₃₂N₂O₇₂), in a periodic cell of 10.18 by 10.37 Å at 90° (1.06 nm²) that is 27.5 Å high. Any DFT that went into making the slab beforehand, as for its lattice constants, was done in our DFT code, another plane-wave PAW code.", "dft": "Plane-wave PAW DFT in VASP 6.6.1, with a cutoff of 500 eV, the Γ point alone, Gaussian smearing of 0.01 eV and a dipole correction. Each gas is one molecule in a box, at the same cutoff. The PAW datasets are VASP's C_GW_new, H_GW, Hf_sv_GW, N_GW_new, O_GW_new and Zr_sv_GW, whose projectors are applied in real space on slabs. Structures were converged on r²SCAN+rVV10's own forces, to 0.03 eV/Å unless a doubt says otherwise, by our optimiser, in which a learned potential only chooses the next point. Each energy is then a single point from a fresh start, with its total moment held at a whole number. Where a closed shell on a slab had orbitals that polarise easily, or a narrow gap, a start with opposed moments was tried too, and a triplet if that won, if the gap was narrow or, in r²SCAN+rVV10, if one atom had filled and empty levels close together. A molecule with a small gap was tried at other total moments. Other methods began from r²SCAN+rVV10's moments, and on a slab kept an open shell's total. The lowest state is given, and that search can miss a lower one. The values in HSE06-D3(BJ), rev-vdW-DF2 and RPBE are such single points on r²SCAN+rVV10's structures, and not those methods' own minima or saddles. RPBE has no dispersion term, so can put a state that dispersion binds, as it does a large adsorbed molecule, far too high. Short launches in RPBE start each run, seed its spins, and print the charges of r²SCAN+rVV10's orbitals, which they then hold still. Their energies and forces, of which VASP can warn, aren't used.", "search": "Paths were searched with the potential PET-MAD (PET-MAD-S 1.6, learned from r²SCAN without spin), with D3(BJ) added. From 24 choices of reacting atoms it relaxed 251 poses with the bonds half made, tried to climb from 33 of them to saddles, and drove the bonds from 20 other starts, and found 26 paths, repeats included. The choices were of these sorts: at an OH bonded to two Hf and one Zr, with that group's own hydrogen; at an OH bonded to two Hf, with that group's own hydrogen; at an OH bonded to two Hf, with the proton of a neighbour, an OH bonded to two Hf; at an OH bonded to two Hf and one Zr, with the proton of a neighbour, an OH bonded to two Hf; at an O atom bonded to three Hf, with the proton of a neighbour, an OH bonded to two Hf; with the proton of an OH bonded to two Hf, the Zr keeping the bonds that it has. A second learned potential made 181 further searches for saddles. The path that is given began as the second potential's proposal. 6 of the lowest paths were then tried in DFT. The record gives one that runs downhill from the gas if there is one, and otherwise the lowest, preferring those without side reactions. A lower path, or another reaction altogether, may exist.", "zero_point_terms": "They are harmonic, from the vibrations of 15 atoms at and around the reacting bonds, with all the others held. Each is for r²SCAN+rVV10's own states, and needn't suit a method whose value is between others. DFT's are from central differences of 0.03 Å, which soften the turning of an X–H, so that a free H₂'s or HF's reads up to about 200i cm⁻¹. "}, "known_errors": ["This sort of step missed our check against measurements. Against 4 measured apparent activation energies, of silanes with silica's OH and of water with Al–CH₃, with zero-point terms added, r²SCAN+rVV10 was off by 0.27 eV on average (31% of their mean size), and too low in 2. On the same structures the error was 0.26 eV (30%) in HSE06-D3(BJ), 0.28 eV (33%) in rev-vdW-DF2, 0.48 eV (56%) in RPBE. Of 5 differences over 0.3 eV between those cases, r²SCAN+rVV10 had the right sign in 3, and was off by 0.45 eV (55%) on average. One reference was measured in supercritical CO₂, and one is our slope through two measured rates. No barrier of a metal precursor, or on a nitride, was checked. As a rough test of energies, one molecule's ligand exchanges in r²SCAN+rVV10 released this share of a whole cycle's measured heat, which includes the film's condensation: 72% for Al₂O₃. These checks, and any counts of repeated searches, are from calculations in our DFT code, another code. On our DFT code's structures for 81 cases, VASP's barriers and energies differed from that code's by a mean 0.016 eV in r²SCAN+rVV10 (1.4% of their mean size), by 0.009 eV or less in HSE06-D3(BJ) and RPBE (under 1%), and by 0.031 eV in rev-vdW-DF2 (3%). In the 38 quickest of 64 cases that were repeated whole, r²SCAN+rVV10's values differed by a median 0.013 eV (1%). But three of those searches ended with another path or site, and had values up to fourfold, or 1.5 eV, apart.", "In 97 random steps of this kind, searched with one potential, a second search with twice the tries found a path more than 0.1 eV lower, or one with no barrier, in 16, where barriers averaged 0.9 eV. Three slower ones hadn't ended, and neither search can find a mechanism that wasn't among its routes.", "In our DFT code, a finer k-mesh moved barriers and reaction energies by under 0.01 eV on average (under 1%), and by 0.17 eV at most.", "Energies are electronic ones, extrapolated to no smearing, with no zero-point, thermal or entropy terms and no spin–orbit coupling. They hold for this slab and coverage, and the slab's size wasn't varied for this case."], "reacting_bonds": {"site_and_mechanism": "at an OH bonded to two Hf and one Zr, with that group's own hydrogen", "bonds_to_form": ["H117–N132"], "bonds_to_break": ["O112–H117"], "bonds_free_to_break_or_stay": ["Hf98–N132", "Zr120–N132"]}, "outcome": "No saddle was found, and the barrier is unknown. The path that ran downhill began 0.27 eV above the surface before the step, and the way there wasn't calculated.", "values": [{"quantity": "barrier", "definition": "No saddle was found, in r²SCAN+rVV10. The other methods didn't test that.", "eV": null}, {"quantity": "reaction energy", "definition": "The energy of the products apart less that of the surface before the step. It's negative where the step releases energy. The surface after was relaxed from this path's end, and may not be in its lowest form.", "eV": {"r²SCAN+rVV10": 0.35, "HSE06-D3(BJ)": 0.18, "rev-vdW-DF2": 0.16, "RPBE": -1.33}, "agreement": "The slab's 3 methods with dispersion agree on the sign, and span 0.19 eV, or 54% of r²SCAN+rVV10's value. RPBE, without dispersion, has the opposite sign to r²SCAN+rVV10.", "zero_point_term_to_add_eV": {"r²SCAN+rVV10": -0.03}}, {"quantity": "reaction energy to the lowest product found", "definition": "The same equation's energy, to the lowest product of a separate search over sites and conformers, which a learned potential proposed and DFT relaxed. No path to that product was calculated. This case's series take this value. Its route or site, before it relaxed: at an OH bonded to two Hf and one Zr, with the proton of a neighbour, an OH bonded to two Hf. In it Hf97 is bonded to O85, O112, O102, O91, O108 and O84; O102 is bonded to H117, Hf97 and Hf94; O112 is bonded to Hf97, Zr120 and Hf93; H117 is bonded to O102.", "eV": {"r²SCAN+rVV10": 0.22, "HSE06-D3(BJ)": 0.06, "rev-vdW-DF2": 0.06, "RPBE": -1.54}, "agreement": "The slab's 3 methods with dispersion agree on the sign, and span 0.16 eV, or 73% of r²SCAN+rVV10's value. RPBE, without dispersion, has the opposite sign to r²SCAN+rVV10."}, {"quantity": "reaction energy before anything leaves", "definition": "The energy of the path's end less that of the surface before the step.", "eV": {"r²SCAN+rVV10": -1.06, "HSE06-D3(BJ)": -1.19, "rev-vdW-DF2": -1.11, "RPBE": -1.47}, "agreement": "The slab's 3 methods with dispersion agree on the sign, and span 0.13 eV, or 12% of r²SCAN+rVV10's value. RPBE, without dispersion, has the same sign as r²SCAN+rVV10.", "zero_point_term_to_add_eV": {"r²SCAN+rVV10": 0.06}}, {"quantity": "desorption energy of what leaves", "definition": "The energy of the products apart less that of the path's end. It includes the surface's relaxation afterwards, and no barrier to it was searched for.", "eV": {"r²SCAN+rVV10": 1.41, "HSE06-D3(BJ)": 1.37, "rev-vdW-DF2": 1.28, "RPBE": 0.15}, "agreement": "The slab's 3 methods with dispersion agree on the sign, and span 0.13 eV, or 9% of r²SCAN+rVV10's value. RPBE, without dispersion, has the same sign as r²SCAN+rVV10.", "zero_point_term_to_add_eV": {"r²SCAN+rVV10": -0.09}}], "notes": ["HSE06-D3(BJ)'s exact exchange is on VASP's coarser grid (PRECFOCK = Fast). "], "states": {"about": "All of these are r²SCAN+rVV10's, unless a key names another method. An atom's number is its place in the cell, and a bonded neighbour is any atom within about 1.3 times the sum of the covalent radii, which at a saddle can be a mere contact. Energies count from the surface before the step, with any arriving gas far away. A slab's gap and edges are those of the whole thin slab at its k-points, surface states and underside included, so they aren't the material's own. Where a molecule has no bound empty level, its LUMO is a state of its box. The dipole is the whole cell's, and is positive where its positive end is on top. Bader's charges are from VASP's smooth valence density, in basins that critic2 found, and in tests lay up to 0.23 e from those of our DFT code (about 6% of Si's, and 10% of H's). Bader's charges are left out where their basins were doubtful, and on a slab with covalent bonds between like atoms, where their signs can mislead. Hirshfeld's are on another scale, and are usually several times smaller. ", "in_order": [{"state": "the surface before the step", "is": "a minimum", "energy_eV": 0.0, "lengths_Å": {"H117–N132": 5.03, "O112–H117": 0.96, "Hf98–N132": 2.46, "Zr120–N132": 2.3}, "bonded_neighbours_Å": {"Hf98": "O107 2.00, O92 2.06, O103 2.15, O86 2.17, O113 2.18, O83 2.46, N132 2.46", "O112": "H117 0.96, Hf93 2.18, Hf97 2.23, Zr120 2.20", "H117": "O112 0.96", "Zr120": "O108 2.11, O103 2.16, O112 2.20, H135 2.27, N132 2.30, N141 2.45, C122 2.56, C123 2.57, C124 2.58, C121 2.59, C125 2.60, C131 2.67", "N132": "C131 1.46, C133 1.48, Zr120 2.30, Hf98 2.46"}, "hirshfeld_charges_e": {"O112": -0.33, "H117": 0.14, "N132": -0.24}, "gap_eV": {"r²SCAN+rVV10": 3.66, "HSE06-D3(BJ)": 4.64}, "band_edges_from_the_vacuum_eV": {"r²SCAN+rVV10": {"highest_filled": -5.27, "lowest_empty": -1.61}, "HSE06-D3(BJ)": {"highest_filled": -5.83, "lowest_empty": -1.19}}, "dipole_e_Å": 0.41}, {"state": "the path's start", "is": "no minimum, but the point from which DFT's free relaxation began, as the potential's search placed it", "energy_eV": 0.27, "lengths_Å": {"H117–N132": 1.79, "O112–H117": 1.0, "Hf98–N132": 5.14, "Zr120–N132": 2.18}, "other_bonds_since_the_reactants": "Zr120–H135 parted"}, {"state": "the path's end", "is": "a minimum", "energy_eV": -1.06, "lengths_Å": {"H117–N132": 1.03, "O112–H117": 2.25, "Hf98–N132": 5.06, "Zr120–N132": 2.51}, "bonded_neighbours_Å": {"Hf98": "O107 1.98, O86 2.06, O92 2.07, O103 2.09, O113 2.17, O83 2.27", "O112": "Hf93 2.04, Hf97 2.08, Zr120 2.05", "H117": "N132 1.03", "Zr120": "O112 2.05, O108 2.06, O103 2.12, N141 2.37, N132 2.51, C123 2.55, C124 2.57, C122 2.59, C125 2.62, C121 2.62", "N132": "H117 1.03, C133 1.47, C131 1.47, Zr120 2.51"}, "hirshfeld_charges_e": {"O112": -0.45, "H117": 0.08, "N132": -0.13}, "gap_eV": {"r²SCAN+rVV10": 3.34, "HSE06-D3(BJ)": 4.37}, "dipole_e_Å": 0.56, "other_bonds_since_the_reactants": "Zr120–C131 and Zr120–H135 parted"}, {"state": "the surface after the step", "is": "a minimum", "bonded_neighbours_Å": {"Hf98": "O107 1.98, O86 2.06, O92 2.08, O103 2.09, O113 2.17, O83 2.26", "O112": "Zr120 2.00, Hf93 2.06, Hf97 2.14", "Zr120": "O108 1.97, O112 2.00, O103 2.12, N141 2.34, C124 2.53, C123 2.53, C125 2.58, C122 2.59, C121 2.61"}, "hirshfeld_charges_e": {"O112": -0.45}, "gap_eV": {"r²SCAN+rVV10": 3.34, "HSE06-D3(BJ)": 4.36}, "band_edges_from_the_vacuum_eV": {"r²SCAN+rVV10": {"highest_filled": -5.38, "lowest_empty": -2.04}, "HSE06-D3(BJ)": {"highest_filled": -5.97, "lowest_empty": -1.62}}, "dipole_e_Å": 0.34}, {"state": "the leaving gas", "is": "a molecule of C₂H₇N", "lengths_Å": {"H117–N132": 1.01}, "bonded_neighbours_Å": {"H117": "N132 1.01", "N132": "H117 1.01, C133 1.45, C131 1.45"}, "bader_charges_e": {"H117": 0.39, "N132": -1.14}, "hirshfeld_charges_e": {"H117": 0.1, "N132": -0.17}, "homo_lumo_gap_eV": {"r²SCAN+rVV10": 5.13, "HSE06-D3(BJ)": 5.61}}]}, "structures": {"about": "Positions in Å of the reacting groups and the atoms that hold them, with the vacuum along +z. The slab is periodic in its plane, so two bonded atoms may be printed a cell apart. The minima and saddles are r²SCAN+rVV10's.", "the path's start": "O83 2.71 1.26 14.17; O86 3.20 -1.25 14.45; O92 5.00 1.72 15.21; Hf93 6.72 -2.40 15.52; Hf97 -1.25 0.22 15.93; Hf98 3.81 0.14 15.85; O103 5.52 -0.86 16.57; O107 2.36 1.18 16.69; O112 7.97 -1.45 16.95; O113 2.87 -1.41 17.02; H117 8.01 -1.96 17.81; Zr120 6.68 -0.07 18.18; C131 5.98 -2.93 19.20; N132 7.01 -1.91 19.30; C133 7.57 -1.97 20.64; H134 5.49 -2.91 18.22; H135 6.39 -3.94 19.33; H136 5.19 -2.79 19.96; H137 8.16 -2.88 20.79; H138 6.78 -1.98 21.41; H139 8.21 -1.12 20.84", "the path's end": "O83 2.69 1.27 14.17; O86 3.18 -1.25 14.44; O92 4.97 1.73 15.22; Hf93 6.73 -2.37 15.49; Hf97 -1.30 0.18 15.88; Hf98 3.77 0.16 15.83; O103 5.45 -0.88 16.53; O107 2.31 1.20 16.69; O112 7.88 -1.36 16.85; O113 2.81 -1.40 17.01; H117 7.20 -2.93 18.33; Zr120 6.73 -0.17 18.06; C131 5.33 -3.12 19.00; N132 6.65 -2.47 19.06; C133 7.29 -2.77 20.35; H134 4.96 -3.06 17.97; H135 5.39 -4.18 19.29; H136 4.61 -2.61 19.66; H137 7.41 -3.85 20.48; H138 6.69 -2.39 21.17; H139 8.28 -2.30 20.39"}, "run_times": ["search for the lowest product with the learned potential PET-MAD and D3(BJ), 2 runs (148 to 158 atoms): 657 to 701 s each on 16 vCPUs (AMD EPYC, Intel Xeon).", "first guesses at the step's saddles with the learned potential PET-MAD and D3(BJ), 2 runs (148 to 158 atoms): 788 to 904 s each on 16 vCPUs (AMD EPYC).", "relaxations with a learned potential, and not DFT, 2 runs (138 to 148 atoms): 19 to 79 s each on one shared H100.", "checks of the proposed structures with the learned potential PET-MAD and D3(BJ), 3 runs (148 to 158 atoms): 106 to 288 s each on 8 vCPUs (AMD EPYC, Intel Xeon).", "r²SCAN+rVV10 relaxation in VASP, with the learned potential PET-MAD choosing the steps, 10 runs (120 to 148 atoms): 458 to 1,499 s each on 32 vCPUs (AMD EPYC, Intel Xeon).", "r²SCAN+rVV10 single point in VASP, after a rough start in RPBE, 12 runs (120 to 148 atoms): 295 to 1,408 s each on 32 vCPUs (AMD EPYC, Intel Xeon).", "r²SCAN+rVV10 relaxation of a molecule in VASP, with the learned potential PET-MAD choosing the steps, 3 runs (10 to 38 atoms): 131 to 7,371 s each on 8 vCPUs (AMD EPYC).", "r²SCAN+rVV10 single point of a molecule in VASP, after a rough start in RPBE, 3 runs (10 to 38 atoms): 170 to 774 s each on 8 vCPUs (AMD EPYC, Intel Xeon).", "search for the step's paths with the learned potential PET-MAD and D3(BJ) (148 atoms): 5,321 s on 16 vCPUs (Intel Xeon).", "searches for saddles and their ends with a learned potential, and not DFT, 3 runs (148 atoms): 30 to 139 s each on one shared H100.", "turning groups about their bonds, with no energies: 4 s on 4 vCPUs (Intel Xeon).", "r²SCAN+rVV10 search for saddles and their ends in VASP, with the learned potential PET-MAD choosing the steps (148 atoms): 12,478 s on 32 vCPUs (AMD EPYC).", "rev-vdW-DF2 single point in VASP, after a rough start in RPBE, 4 runs (138 to 148 atoms): 293 to 1,336 s each on 16 vCPUs (AMD EPYC, Intel Xeon).", "RPBE single point in VASP, after a rough start in RPBE, 4 runs (138 to 148 atoms): 352 to 1,110 s each on 16 vCPUs (AMD EPYC, Intel Xeon).", "HSE06-D3(BJ) single point in VASP, after a rough start in RPBE, 4 runs (138 to 148 atoms): 1,127 to 2,919 s each on 32 vCPUs (AMD EPYC, Intel Xeon).", "rev-vdW-DF2 single point of a molecule in VASP, after a rough start in RPBE (10 atoms): 66 s on 8 vCPUs (AMD EPYC).", "RPBE single point of a molecule in VASP, after a rough start in RPBE (10 atoms): 33 s on 8 vCPUs (AMD EPYC).", "HSE06-D3(BJ) single point of a molecule in VASP, after a rough start in RPBE (10 atoms): 47 s on 8 vCPUs (AMD EPYC).", "r²SCAN+rVV10 force constants by finite differences in VASP, 3 runs (138 to 148 atoms): 2,725 to 17,558 s each on 32 vCPUs (AMD EPYC, Intel Xeon).", "r²SCAN+rVV10 force constants by finite differences in VASP (10 atoms): 1,930 s on 8 vCPUs (AMD EPYC)."]}